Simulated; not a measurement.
{"formula": "HfAl2", "space_group": "P6_3/mmc", "property": "relaxed structure and ground state", "method": {"name": "PBEsol", "program": "VASP 6.6.1", "in_general": "The crystal is relaxed with density functional theory in VASP, a plane-wave PAW code, using PBEsol, a GGA functional, with spin. DFT starts from a learned potential's guess (PET-MAD or PET-OMat) where that lies near the starting structure, and from the starting structure too where the guess goes far. A few collinear magnetic orders are tried wherever a moment survives, and the relaxation keeps the starting symmetry unless such an order lowers it. All this is at 0 K, for perfectly ordered crystals, without zero-point energy, spin–orbit coupling, a Hubbard U or long-range dispersion forces. VASP gives the energies, forces and stresses, and our own optimiser moves the atoms and the cell, with the stress corrected for the finite cutoff."}, "values": {"volume_Å3_per_atom": 16.93, "density_g_per_cm3": 7.6, "formation_energy_eV_per_atom": -0.448, "band_gap_eV": 0.0, "magnetic_order": "none"}, "structure": {"cell": {"a": 5.213, "c": 8.63}, "sites": [["Hf", "4f", "1/3", "2/3", 0.0642], ["Al", "2a", 0, 0, 0], ["Al", "6h", 0.8292, 0.6584, 0.25]], "relaxed_in": "PBEsol", "starting_structure": "a calculated one from the Materials Project", "before_relaxation": {"space_group": "P6_3/mmc", "cell": {"a": 5.221, "c": 8.656}, "sites": [["Hf", "4f", "1/3", "2/3", 0.0648], ["Al", "2a", 0, 0, 0], ["Al", "6h", 0.8293, 0.6586, 0.25]]}}, "notes_on_the_results": {"notes": ["Relaxed HfAl₂: space group P6_3/mmc, 12 atoms in the primitive cell, 16.93 Å³ per atom, 7.60 g/cm³", "Neighbours: Hf has 12 Al (9 at 3.06 and 3 at 3.08 Å) and 4 Hf at 3.21 Å. Al1 has 6 Al at 2.65 Å and 6 Hf at 3.06 Å [icosahedron]. Al2 has 6 Al (2 at 2.54, 2 at 2.65 and 2 at 2.67 Å) and 6 Hf (4 at 3.06 and 2 at 3.08 Å) [icosahedron].", "Formation energy: −0.448 eV per atom, from hcp Hf (space group P6_3/mmc) and fcc Al (space group Fm-3m).", "Magnetism: no moments. No lower state came from starting with parallel spins.", "Band gap (PBEsol): none, so it is a metal. The density of states at the Fermi level, averaged over about 0.1 eV, is 0.33 per eV per atom."]}, "run_times": {"this_calculation": ["VASP, PBEsol single point, 4 runs (12 atoms): from 18 s (144 k-points, light settings) to 74 s (48 k-points, spin-polarised, light settings) on 16 vCPUs, summing to 3.1 min.", "The learned potential PET-OMat, finite-difference Hessian to precondition DFT's relaxation, 2 runs (12 atoms): 9 to 11 s each on 4 vCPUs.", "VASP, PBEsol relaxation, 2 runs (12 atoms, 3 steps): 74 s (144 k-points) and 1.9 min (320 k-points) on 16 vCPUs (AMD EPYC).", "VASP, PBEsol single point with band energies (12 atoms, 320 k-points, bands at 292 k-points): 3.3 min on 16 vCPUs (Intel Xeon).", "Together these used 2.6 vCPU-hours."]}}